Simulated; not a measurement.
{"formula": "NiSi2", "space_group": "Fm-3m", "property": "dilute substitutional solute", "of": {"solute": "Fe"}, "method": {"name": "r²SCAN supercell, relaxed in a fixed cell and corrected for its strain", "program": "dft", "known_error": "In pure non-magnetic metals, plain r²SCAN missed 22 measured heats of solution by 0.13 eV on average and up to 0.5, 32 changes of volume by 0.6 Å³ and up to 3.8, with transition metals' the worst, and 18 bindings with a vacancy by 0.07 eV and up to 0.2, and all three heats at saturation were 0.3 to 0.7 eV too high; no compound was checked."}, "notes": ["One atom of Fe took the place of one of Ni or Si in a supercell of 48 atoms that repeats every 9.3 Å, and the atoms were relaxed in the fixed cell. Each of two unlike sites was calculated.", "No site between the atoms was calculated. Each relaxation kept its starting symmetry, so a lower form with less would have been missed. Zero-point motion and the entropy of vibrations are left out."], "structure": {"cell": {"a": 5.384}, "sites": [["Ni", "4a", 0, 0, 0], ["Si", "8c", 0.25, 0.25, 0.25]], "relaxed_in": "r²SCAN", "starting_structure": "a measured one from the Crystallography Open Database"}, "values": {"replaces": "Ni", "heat_of_solution_from_its_element_eV": -1.49, "chemical_potential_of_the_replaced_atom_for_that_heat_from_its_element_eV": -1.05, "heat_of_solution_at_saturation_eV": -0.64, "change_of_volume_Å3_per_solute_atom": -5.3}, "ground_state": {"method": "r²SCAN", "program": "dft", "energy_above_hull_meV_per_atom": 0, "magnetic_order": "none"}, "notes_on_the_results": {"notes": ["Its heat of solution on Ni is −1.49 eV, counted from ferromagnetic bcc Fe (space group Im-3m), so dissolving it gives off heat. That is for the growth of the host that favours the solute most, with a chemical potential, counted from the element at 0 K, of −1.05 eV for Ni, in equilibrium with elemental Si. It would be −0.15 eV on Si, in the growth that favours each. So those differences aren't site preferences. In a growth in which the host is poorest in Ni, the Fe prefers the site of Ni to that of Si by 1.44 eV. In a growth in which the host is poorest in Si, the Fe prefers the site of Ni to that of Si by 1.13 eV. At saturation the heat on Ni is −0.64 eV, with chemical potentials, counted from the elements at 0 K, of −0.64 eV for Fe and −0.85 eV for Ni, in equilibrium with solid FeSi₂ from the Materials Project. With little or no cost even then, it may dissolve far beyond the dilute limit, or form a compound that isn't listed. r²SCAN puts the magnetic metal Fe too low in energy beside many of its compounds, so a heat that is counted from it may be some tenths of an eV too high, above all where the solute loses its moment.", "Relaxing moves the nearest atoms: 8 Si by 0.03 Å inwards on average. By the cell's stress and the host's bulk modulus, each atom of Fe would shrink the crystal by 5.3 Å³, or 41% of a mean atom's volume. For the fixed cell's strain, 0.01 eV has been taken off its energy there. The Fe has next to no moment."]}, "run_times": {"this_property": ["Choice of a supercell: 4 s on 16 vCPUs (AMD EPYC).", "r²SCAN single point, 3 runs (3 atoms, 5,488 k-points): 6 to 7 s each on 4 vCPUs, summing to 19 s.", "r²SCAN single point, 4 runs (48 atoms): from 19 s (3×3×3 k-mesh, spin-polarised) to 99 s (7×7×7 k-mesh, spin-polarised) on 16 vCPUs (AMD EPYC), summing to 2.8 min.", "r²SCAN relaxation in a fixed cell, 7 runs (48 atoms, 3×3×3 k-mesh): from 9 s (4 steps) to 41 s (spin-polarised, 5 steps) on 16 vCPUs (AMD EPYC), summing to 2.4 min.", "Together these used 86 vCPU-minutes.", "Its runs, timed or not, include those on the perfect crystal, but not any shared ones behind its elements' energies and its competing phases."]}}